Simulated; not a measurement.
{"formula": "Rb2KPu3O12", "space_group": "R-3m", "property": "effective masses", "method": {"name": "r²SCAN without spin–orbit coupling or phonons, as the bare bands' conductivity masses, averaged over each edge's carriers at 300 K", "program": "The DFT code and BoltzTraP2 26.3.1"}, "notes": ["A carrier's mass is the harmonic mean over directions.", "The distance to the next band is the least at one k-point, among the states within 0.1 eV of the edge.", "The masses are averaged over magnetic domains.", "A density-of-states mass is that of one band with both spins which would hold as many carriers.", "The moments are held in their order, which a real crystal may have lost at 300 K. Another order, even of nearly the same energy, can halve or double a heavy mass.", "Values are capped at 50 mₑ. A heavier mass is only rough, and the interpolation's noise can make it far too light.", "In reality an actinide's 5f bands are much changed by spin–orbit coupling and by correlation, which are left out, so the figures for any edge that is made of them are only a rough guide.", "Coordinates of k are in the reciprocal axes of the conventional cell.", "The remaining notes are on the crystal's structure and ground state.", "A partly filled 5f shell has several states in r²SCAN, and a calculation can end in one that is up to 0.1 eV per atom above the lowest, with another gap and another ranking of the magnetic orders.", "r²SCAN puts the filled 5f levels of plutonium too high and the empty ones too low, so the real gap may be much wider than r²SCAN's, as it was by 1.5 to 2 eV in our tests of three dioxides.", "With spin–orbit coupling a gap in r²SCAN is usually too narrow, so it needn't be nearer the real one than the gap without.", "r²SCAN can choose the wrong magnetic order, or give one to a crystal that really has none."], "caution": "Some of these results are doubtful; see the notes after them.", "values": {"electron_mass_mₑ": 2.3, "electron_masses_by_direction_mₑ": {"in the ab plane": 1.6, "along c": "over 50"}, "electron_density_of_states_mass_mₑ": 3.3, "effective_density_of_conduction_states_at_300_K_per_cm3": 1.5e+20, "conduction_bottom_at": "Γ", "distance_to_the_next_conduction_band_of_its_spin_eV": 0.24, "distance_to_the_conduction_bottom_of_the_other_spin_eV": 0.06, "hole_mass_mₑ": 5.3, "hole_masses_by_direction_mₑ": {"in the ab plane": 5.2, "along c": 5.4}, "hole_density_of_states_mass_mₑ": 3.2, "effective_density_of_valence_states_at_300_K_per_cm3": 1.4e+20, "valence_top_at": "zone-boundary point k = (0, 0, 1.5)", "distance_to_the_next_valence_band_of_its_spin_eV": 0.12, "distance_to_the_valence_top_of_the_other_spin_eV": 0.08}, "structure": {"cell": {"a": 7.919, "c": 17.404}, "sites": [["Rb", "6c", 0, 0, 0.3939], ["K", "3a", 0, 0, 0], ["Pu", "9d", 0.5, 0, 0.5], ["O", "18h", 0.1286, 0.8714, 0.1448], ["O", "18h", 0.1375, 0.8625, 0.733]], "relaxed_in": "r²SCAN", "starting_structure": "a calculated one from the Alexandria database"}, "ground_state": {"method": "r²SCAN", "program": "dft", "energy_above_hull_meV_per_atom": 37, "magnetic_order": "ferrimagnetic", "kind_of_order_is_decided_in_this_method": false}, "notes_on_the_results": {"notes": ["Electrons, whose edge lies at Γ: 1.56 mₑ in the ab plane and 33000 along c, with a harmonic mean of 2.34. Their density-of-states mass, that of one band with both spins which would hold as many carriers as all their valleys do, is 3.28 mₑ. At the edge's own wavevector, the next band of its spin lies 0.37 eV higher. Among the states within 0.1 eV of the edge, that vertical distance falls to about 0.24 eV. The other spin's edge lies about 0.06 eV higher.", "HSE06 puts the valence top near k = (0.33, 0.33, 0), so the holes' masses may differ from these.", "The gap of these bands, 1.19 eV, is well under HSE06's, 2.49, so their edges may be other states than the real ones, or have other shapes.", "The remaining notes are on the crystal's structure and ground state.", "The ground state's moments on plutonium are the spins alone, without the orbital moments that spin–orbit coupling brings. The real moments on plutonium, and their order, may be quite different, or they may vanish.", "The magnetic order is undecided, since the lowest states are too close to rank with confidence."], "on_the_method": {"known_error": "We have no test on magnets or on bands as narrow as its holes', whose masses depend strongly on the functional, and whose real carriers often hop as small polarons."}}, "run_times": {"this_property": ["r²SCAN single point with band energies, 5 runs (18 atoms, 196 k-points, spin-polarised): from 63 s (bands at 1 k-point) to 2.8 min (bands at 320 k-points) on 16 vCPUs (Intel Xeon), summing to 9.8 min.", "BoltzTraP2, band interpolation and Boltzmann transport (18 atoms, 15 bands, 280 irreducible k-points): 7 s on 4 vCPUs (Intel Xeon).", "Together these used 2.6 vCPU-hours."]}}